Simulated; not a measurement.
{"formula": "Sr2Ag(BO3)2", "space_group": "C2/m", "property": "band gap", "method": {"name": "HSE06, without phonons or spin–orbit coupling", "program": "dft", "known_error": "We have no test on such magnets, and in our tests on 44 magnetic insulators of 3d metals HSE06 missed the measured gap by 0.7 eV on average."}, "notes": ["Whether the gap is direct is judged in the zone of the magnetic cell, which is twice as large as the crystal's primitive cell and folds its bands.", "The remaining notes are on the crystal's structure and ground state.", "r²SCAN can choose the wrong magnetic order, or give one to a crystal that really has none."], "values": {"band_gap_eV": 2.06, "gap_type": "indirect, but nearly direct", "least_direct_gap_eV": 2.09, "sizes_of_the_largest_moments_within_atomic_spheres_μB": {"Ag": 0.45}}, "structure": {"cell": {"a": 9.93, "b": 5.082, "c": 6.097, "beta": 115.68}, "sites": [["Ag", "2a", 0, 0, 0], ["Sr", "4i", 0.1996, 0, 0.7], ["B", "4i", 0.4793, 0, 0.2474], ["O", "4i", 0.3291, 0, 0.1569], ["O", "8j", 0.0641, 0.27, 0.2985]], "relaxed_in": "r²SCAN", "starting_structure": "a calculated one, made by putting other elements into a structure from the Materials Project or the Crystallography Open Database and relaxing it with the learned potential PET-OMat"}, "ground_state": {"method": "r²SCAN", "program": "dft", "energy_above_hull_meV_per_atom": 13, "band_gap_eV": 0.66, "magnetic_order": "antiferromagnetic"}, "run_times": {"this_property": ["HSE06 single point with band energies (22 atoms, 36 k-points, bands at 12 k-points, spin-polarised): 80 s on 16 vCPUs (AMD EPYC)."]}}